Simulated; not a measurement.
{"formula": "Sc4RhCu3", "space_group": "Pmmm", "property": "plasma frequency and Fermi velocity", "method": {"name": "r²SCAN", "program": "The DFT code and BoltzTraP2 26.3.1", "known_error": "In our tests on 28 metals, its plasma frequencies missed the measured ones by 13% in the median and were mostly too high, most of all in the magnets Fe and FeSn, at 1.7 and 2.6 times the measured."}, "notes": ["BoltzTraP2 interpolated the bands from 1690 irreducible k-points. The sums over the Fermi surface are at 300 K, without spin–orbit coupling. The plasma frequency is Drude's, unscreened. All electrons are taken to have one mean free path λ, which isn't calculated. Correlations that make electrons heavier are left out."], "values": {"plasma_frequency_eV": 4.91, "rms_fermi_velocity_1e5_m_per_s": 4.78, "resistivity_times_mean_free_path_1e-16_ohm_m2": 10.4, "lowest_plasma_frequency_eV": 4.85, "highest_plasma_frequency_eV": 4.99, "resistivity_times_mean_free_path_along_best_axis_1e-16_ohm_m2": 10.2, "resistivity_times_mean_free_path_along_worst_axis_1e-16_ohm_m2": 10.7}, "structure": {"cell": {"a": 3.218, "b": 4.575, "c": 9.163}, "sites": [["Sc", "1a", 0, 0, 0], ["Sc", "1c", 0, 0, 0.5], ["Sc", "2r", 0, 0.5, 0.2476], ["Rh", "1f", 0.5, 0.5, 0], ["Cu", "1h", 0.5, 0.5, 0.5], ["Cu", "2s", 0.5, 0, 0.2499]], "relaxed_in": "r²SCAN", "starting_structure": "a calculated one from the Alexandria database"}, "ground_state": {"method": "r²SCAN", "program": "dft", "energy_above_hull_meV_per_atom": 8, "magnetic_order": "none"}, "notes_on_the_results": {"notes": ["The plasma frequency is 4.99 eV along c, 4.88 along a and 4.85 along b, with a root mean square of 4.91. On their own k-mesh, these sums have 0.68 states per eV and atom at the Fermi level.", "The resistivity times λ is 10.2 × 10⁻¹⁶ Ω m² along a, 10.2 along c and 10.7 along b, with a harmonic mean of 10.4."]}, "run_times": {"this_property": ["r²SCAN single point with band energies (8 atoms, 324 k-points, bands at 112 k-points): 20 s on 4 vCPUs (AMD EPYC).", "r²SCAN single point with band energies, 8 runs (8 atoms, 324 k-points): from 12 s (bands at 249 k-points) to 23 s (bands at 564 k-points) on 16 vCPUs (AMD EPYC), summing to 2.0 min.", "BoltzTraP2, band interpolation and Boltzmann transport, 4 runs (8 atoms, 7 bands): from 6 s (112 irreducible k-points) to 17 s (1,690 irreducible k-points) on 4 vCPUs (AMD EPYC), summing to 39 s.", "Together these used 36 vCPU-minutes."]}}